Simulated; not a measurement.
{"material": "amorphous SiO₂/largely crystalline HfO₂ with an oxide layer of Be", "family": "dipole layers between amorphous silica and largely crystalline hafnia", "design": {"dopant": "Be", "codopant": null, "share": 50}, "added_cations_1e14_per_cm2": {"Be": 7.26}, "method": "Learned potentials made this structure. NEP89 quenched the two films, and PET-MAD relaxed them, and then, with every mass set to 25 u, melted the middle of the stack at 5000 K, held it at 3200 K for 4.5 ps, cooled it to 1400 K in 9 ps and then to 100 K, and relaxed it. r²SCAN at 500 eV (PAW, Γ point, dipole correction) then relaxed it for up to 12 steps, towards 0.12 eV/Å. Atoms tagged 0 stayed where the potentials put them, and those tagged 2 moved as one body. The undoped stacks' and crystalline oxides' values were calculated beforehand in the DFT code, with the same PAW files. A threshold shift is the vacuum step of a blank, which is the same stack with a layer of HfO₂, less this stack's.", "check_against_measurements": "This method missed its check: for six elements, differences between mean shifts were 0.32 V off, where 0.25 was allowed and predicting no change gives 0.44. That supports a large change's direction, and not its size. The other quantities are unchecked. No measured shift was compared for Be.", "limits": "There is no silicon channel, gate metal or fixed charge, and the layer was put at the interface by hand. The potentials have no explicit long-range electrostatics. PET-MAD's energies favour large dipoles more than r²SCAN's do, so it probably exaggerates differences between layers. The slab's free faces can set its gap. The melt's height is fixed by an assumed volume for each oxide, which the added thickness mostly repeats.", "note": "This is one small glass. Its step scatters from glass to glass by 0.6 to 1.2 V, depending on the layer, so only the mean of many is a prediction. A state's shares are as the DFT code divides it among the atoms, and another division would give other shares.", "zero_of_the_shifts": "The blank only adds HfO₂ to HfO₂, which should shift nothing, yet its vacuum step lies 0.26 ± 0.05 V from that of the stack with no layer, for an unknown cause. So the zero of these shifts is unsure by about that much, and those from the blank were mostly more negative than the measured ones.", "threshold_shift_of_all_cells_V": {"mean": 0.151, "standard_error": 0.078, "cells": 127, "mean_from_the_stack_with_no_layer": 0.411}, "r2SCAN": {"vacuum_step_hafnia_less_silica_eV": -2.069, "slab_gap_eV": 3.985, "highest_filled_state_shares": {"O": 0.94, "Si": 0.04, "Hf": 0.0, "Be": 0.02}, "lowest_empty_state_shares": {"O": 0.39, "Si": 0.0, "Hf": 0.61, "Be": 0.0}, "threshold_shift_V": 1.053, "largest_force_left_eV_per_angstrom": 0.075, "dopants": {"Be": {"effective_coordination_number": 3.14, "oxygen_bond_angstrom": 1.593, "share_of_its_oxygens_on_Si": 0.73, "share_of_its_oxygens_on_Hf": 0.55}}, "Si_O_Si_bridges": 40, "oxygens_on_one_Si": 16, "O_O_bonds": 0}, "structure_from_the_learned_potentials": {"cell_angstrom": [10.5, 10.5, 28.0], "elements": "O Si O O O Si Si Si Si O O Si O O O O Si O O O O O O Si O Si O O O O O Si O O O O Si O O Si O O Si O Si Si O O O Si Si Si Si O Si Si O Si O O O Si Si O O O O O O O O O O Hf O O O Hf Hf Hf O O O Hf O O O O Hf Hf Hf Hf O Hf Hf O O O O O Hf Hf O O O Hf Hf Hf O O O O O O O Hf O O O O O O O Hf O O Hf Hf Hf O O Hf O O O O Hf O O O O O O Hf Be O O Be O Be Be Be O Be O O O O Be Be", "tags": "1001110111111100000110001101011101111010101110000101000111010000011100012222111221212111111121221122212122212222111211122112121221112211221122121111111111111111", "positions_angstrom": [[3.279, 0.358, 12.195], [4.524, 10.298, 5.99], [1.972, 4.996, 6.536], [3.004, 0.047, 9.694], [9.8, 5.742, 14.648], [0.827, 3.313, 11.492], [3.104, 3.962, 7.107], [7.971, 6.622, 11.254], [6.076, 8.672, 11.132], [0.934, 8.378, 10.524], [6.329, 5.039, 14.251], [2.988, 10.425, 13.715], [1.299, 1.739, 11.344], [7.528, 2.721, 10.419], [4.598, 0.019, 7.628], [3.506, 0.895, 5.327], [0.924, 6.164, 7.002], [7.426, 4.479, 6.384], [9.435, 8.549, 8.7], [1.53, 4.162, 12.716], [7.116, 7.676, 10.384], [1.912, 10.171, 6.932], [0.801, 6.593, 8.571], [9.848, 1.529, 6.335], [7.761, 6.85, 12.815], [7.173, 3.653, 14.524], [3.828, 8.836, 5.766], [7.039, 9.786, 11.838], [4.62, 3.964, 6.44], [0.24, 4.532, 16.825], [3.497, 6.206, 13.555], [10.479, 7.608, 9.528], [3.237, 8.404, 8.285], [3.566, 2.461, 10.344], [5.042, 7.945, 12.083], [3.682, 9.0, 14.102], [2.761, 1.122, 10.854], [7.57, 10.186, 7.584], [7.475, 3.21, 13.023], [2.565, 8.672, 6.811], [8.762, 1.196, 12.308], [9.697, 3.078, 6.741], [8.365, 2.666, 11.822], [3.657, 4.813, 11.34], [3.039, 4.78, 12.857], [2.15, 1.126, 6.21], [9.974, 0.565, 7.648], [9.91, 5.659, 6.618], [6.497, 2.114, 6.971], [3.049, 3.986, 10.056], [7.138, 0.727, 6.4], [8.554, 10.287, 11.576], [8.919, 4.444, 7.089], [8.658, 4.427, 8.708], [4.135, 9.626, 8.913], [7.358, 4.134, 9.622], [5.348, 9.353, 9.864], [0.116, 7.08, 14.553], [6.092, 4.233, 8.586], [0.645, 7.696, 13.147], [2.488, 2.455, 7.106], [8.942, 10.105, 8.466], [6.124, 3.7, 7.042], [1.508, 7.546, 6.328], [8.492, 1.073, 5.555], [7.37, 5.187, 10.824], [8.776, 0.094, 9.994], [9.552, 6.867, 10.783], [3.309, 4.565, 8.572], [6.03, 0.002, 5.454], [0.724, 1.404, 5.478], [1.42, 4.021, 10.16], [3.626, 2.765, 20.855], [5.376, 3.882, 21.136], [0.13, 5.292, 20.654], [5.37, 5.253, 22.605], [2.096, 6.573, 18.708], [6.971, 0.102, 18.458], [6.985, 5.574, 18.46], [7.129, 1.299, 22.246], [7.127, 0.042, 20.664], [5.395, 9.496, 19.108], [1.875, 0.002, 22.618], [4.538, 5.348, 15.302], [7.124, 8.016, 20.847], [5.985, 10.441, 14.564], [1.892, 9.287, 18.968], [0.578, 9.989, 16.667], [2.001, 7.886, 17.199], [3.639, 10.391, 18.529], [0.165, 5.557, 18.562], [5.626, 2.81, 17.28], [3.615, 5.293, 20.654], [1.426, 2.911, 17.347], [8.88, 3.88, 21.139], [8.873, 5.255, 22.606], [9.689, 9.363, 12.286], [7.242, 1.982, 18.049], [8.882, 0.003, 22.616], [5.377, 0.003, 22.619], [5.374, 9.133, 21.146], [3.798, 5.437, 18.516], [3.623, 0.041, 20.662], [2.207, 1.309, 18.414], [0.129, 2.766, 20.857], [3.62, 6.544, 22.24], [1.877, 3.883, 21.143], [0.335, 0.253, 18.528], [0.128, 0.043, 20.658], [0.123, 8.017, 20.85], [5.38, 2.446, 22.665], [1.869, 7.696, 22.669], [8.849, 4.706, 18.981], [5.275, 3.874, 19.019], [1.832, 4.126, 18.969], [3.628, 1.296, 22.246], [3.567, 3.472, 16.601], [5.337, 6.567, 18.926], [5.642, 7.279, 14.777], [1.879, 2.445, 22.673], [5.374, 7.693, 22.668], [10.448, 7.444, 17.795], [6.024, 2.602, 15.166], [7.122, 6.546, 22.235], [5.901, 4.854, 16.83], [7.119, 5.292, 20.65], [5.318, 9.055, 15.645], [8.875, 9.134, 21.142], [0.129, 1.294, 22.246], [10.279, 1.967, 17.898], [3.738, 1.172, 14.571], [8.941, 8.458, 16.889], [7.131, 2.767, 20.852], [8.87, 7.696, 22.666], [7.071, 9.402, 16.806], [1.394, 7.139, 15.52], [1.872, 9.134, 21.143], [3.622, 8.016, 20.855], [5.007, 0.903, 17.436], [1.588, 1.971, 15.559], [1.873, 5.254, 22.616], [8.878, 2.446, 22.672], [8.916, 9.718, 18.685], [0.122, 6.548, 22.239], [6.733, 6.506, 13.847], [9.669, 8.437, 14.961], [3.605, 9.176, 16.88], [5.337, 1.264, 14.617], [9.751, 3.489, 11.649], [1.079, 0.475, 15.504], [0.081, 9.212, 13.623], [4.134, 7.696, 13.244], [3.6, 6.418, 16.694], [3.046, 2.571, 15.091], [8.384, 3.751, 15.539], [7.918, 6.878, 17.34], [1.362, 10.275, 14.106], [3.596, 3.84, 14.106], [0.064, 8.083, 11.757], [9.631, 4.624, 15.649]]}, "structure_after_r2SCAN": {"cell_angstrom": [10.5, 10.5, 28.0], "elements": "O Si O O O Si Si Si Si O O Si O O O O Si O O O O O O Si O Si O O O O O Si O O O O Si O O Si O O Si O Si Si O O O Si Si Si Si O Si Si O Si O O O Si Si O O O O O O O O O O Hf O O O Hf Hf Hf O O O Hf O O O O Hf Hf Hf Hf O Hf Hf O O O O O Hf Hf O O O Hf Hf Hf O O O O O O O Hf O O O O O O O Hf O O Hf Hf Hf O O Hf O O O O Hf O O O O O O Hf Be O O Be O Be Be Be O Be O O O O Be Be", "tags": "1001110111111100000110001101011101111010101110000101000111010000011100012222111221212111111121221122212122212222111211122112121221112211221122121111111111111111", "positions_angstrom": [[3.334, 0.432, 12.177], [4.524, 10.298, 5.99], [1.972, 4.996, 6.536], [3.011, 0.078, 9.685], [9.958, 5.882, 14.608], [0.84, 3.352, 11.494], [3.104, 3.962, 7.107], [8.011, 6.665, 11.243], [6.1, 8.696, 11.122], [0.964, 8.431, 10.482], [6.361, 5.154, 14.22], [3.059, 10.546, 13.704], [1.319, 1.778, 11.342], [7.515, 2.756, 10.422], [4.598, 0.019, 7.628], [3.506, 0.895, 5.327], [0.924, 6.164, 7.002], [7.426, 4.479, 6.384], [9.435, 8.549, 8.7], [1.548, 4.217, 12.715], [7.148, 7.712, 10.373], [1.912, 10.171, 6.932], [0.801, 6.593, 8.571], [9.848, 1.529, 6.335], [7.812, 6.916, 12.803], [7.231, 3.786, 14.491], [3.828, 8.836, 5.766], [7.054, 9.807, 11.84], [4.62, 3.964, 6.44], [0.325, 4.712, 16.81], [3.505, 6.308, 13.548], [10.499, 7.63, 9.519], [3.237, 8.404, 8.285], [3.582, 2.511, 10.346], [5.08, 7.967, 12.087], [3.758, 9.125, 14.098], [2.783, 1.167, 10.835], [7.57, 10.186, 7.584], [7.48, 3.29, 13.002], [2.565, 8.672, 6.811], [8.727, 1.243, 12.307], [9.697, 3.078, 6.741], [8.364, 2.713, 11.81], [3.654, 4.882, 11.333], [3.046, 4.877, 12.848], [2.15, 1.126, 6.21], [9.974, 0.565, 7.648], [9.91, 5.659, 6.618], [6.497, 2.114, 6.971], [3.051, 4.029, 10.06], [7.138, 0.727, 6.4], [8.557, 10.334, 11.567], [8.919, 4.444, 7.089], [8.658, 4.427, 8.708], [4.135, 9.626, 8.913], [7.357, 4.164, 9.616], [5.347, 9.369, 9.869], [0.234, 7.241, 14.536], [6.092, 4.233, 8.586], [0.755, 7.852, 13.125], [2.488, 2.455, 7.106], [8.942, 10.105, 8.466], [6.124, 3.7, 7.042], [1.508, 7.546, 6.328], [8.492, 1.073, 5.555], [7.397, 5.235, 10.807], [8.77, 0.118, 9.986], [9.594, 6.911, 10.793], [3.309, 4.565, 8.572], [6.03, 0.002, 5.454], [0.724, 1.404, 5.478], [1.423, 4.057, 10.162], [3.747, 3.017, 20.851], [5.497, 4.133, 21.133], [0.25, 5.544, 20.651], [5.49, 5.504, 22.602], [2.204, 6.784, 18.713], [7.078, 0.297, 18.429], [7.101, 5.776, 18.43], [7.25, 1.55, 22.242], [7.248, 0.294, 20.66], [5.507, 9.717, 19.112], [1.996, 0.254, 22.614], [4.589, 5.462, 15.295], [7.244, 8.268, 20.843], [6.063, 10.597, 14.569], [2.009, 9.491, 18.958], [0.642, 10.17, 16.663], [2.118, 8.073, 17.188], [3.749, 10.589, 18.517], [0.278, 5.753, 18.543], [5.722, 2.997, 17.284], [3.735, 5.544, 20.651], [1.536, 3.104, 17.33], [9.001, 4.132, 21.136], [8.994, 5.507, 22.603], [9.729, 9.448, 12.267], [7.339, 2.184, 18.052], [9.002, 0.255, 22.612], [5.498, 0.255, 22.616], [5.495, 9.385, 21.143], [3.909, 5.652, 18.524], [3.744, 0.293, 20.659], [2.319, 1.511, 18.402], [0.25, 3.017, 20.853], [3.741, 6.795, 22.236], [1.998, 4.135, 21.139], [0.447, 0.458, 18.524], [0.249, 0.295, 20.655], [0.243, 8.269, 20.846], [5.501, 2.697, 22.662], [1.99, 7.948, 22.666], [8.966, 4.915, 18.99], [5.368, 4.078, 19.012], [1.939, 4.335, 18.955], [3.749, 1.548, 22.242], [3.662, 3.639, 16.571], [5.46, 6.772, 18.899], [5.708, 7.396, 14.771], [2.0, 2.697, 22.669], [5.495, 7.945, 22.664], [10.557, 7.63, 17.775], [6.091, 2.752, 15.173], [7.242, 6.798, 22.232], [6.006, 5.035, 16.814], [7.24, 5.543, 20.647], [5.414, 9.184, 15.616], [8.995, 9.385, 21.139], [0.249, 1.546, 22.243], [10.393, 2.171, 17.909], [3.804, 1.302, 14.548], [9.062, 8.664, 16.873], [7.251, 3.018, 20.848], [8.991, 7.947, 22.663], [7.176, 9.581, 16.786], [1.504, 7.341, 15.51], [1.993, 9.385, 21.139], [3.743, 8.268, 20.852], [5.108, 1.098, 17.428], [1.665, 2.119, 15.558], [1.994, 5.505, 22.613], [8.999, 2.698, 22.669], [9.026, 9.926, 18.673], [0.243, 6.799, 22.236], [6.755, 6.621, 13.815], [9.766, 8.586, 14.939], [3.729, 9.358, 16.876], [5.399, 1.417, 14.618], [9.762, 3.515, 11.65], [1.149, 0.632, 15.493], [0.158, 9.356, 13.584], [4.144, 7.795, 13.238], [3.697, 6.585, 16.686], [3.111, 2.695, 15.063], [8.476, 3.916, 15.465], [8.044, 7.07, 17.324], [1.432, 10.42, 14.1], [3.631, 3.952, 14.091], [0.122, 8.181, 11.732], [9.735, 4.779, 15.609]]}, "run_times": ["melt and quench of 2 cells with the learned potential PET-MAD, 64 runs (160 atoms): 2,552 to 5,423 s each on 4 vCPUs (AMD EPYC, Intel Xeon).", "r²SCAN relaxation, 127 runs (160 atoms): 100 to 763 s each on 16 vCPUs (AMD EPYC, Intel Xeon).", "HSE06 single point, 4 runs (160 atoms): 381 to 795 s each on 16 vCPUs (AMD EPYC, Intel Xeon)."]}